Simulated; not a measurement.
{"formula": "LuPO4", "space_group": "I4_1/amd", "property": "relaxed structure and ground state", "method": {"name": "revPBE", "program": "dft", "in_general": "The crystal is relaxed with density functional theory in a plane-wave PAW code, using revPBE, a GGA functional, with spin. DFT starts from a learned potential's guess (PET-MAD or PET-OMat) where that lies near the starting structure, and from the starting structure too where the guess goes far. A few collinear magnetic orders are tried wherever a moment survives, and the relaxation keeps the starting symmetry unless such an order lowers it. All this is at 0 K, for perfectly ordered crystals, without zero-point energy, spin–orbit coupling, a Hubbard U or long-range dispersion forces."}, "structure": {"origin_choice": 2, "cell": {"a": 6.951, "c": 6.02}, "sites": [["Lu", "4a", 0, 0.75, 0.125], ["P", "4b", 0, 0.25, 0.375], ["O", "16h", 0, 0.0753, 0.2119]], "relaxed_in": "revPBE", "starting_structure": "a measured one from the Crystallography Open Database", "before_relaxation": {"space_group": "I4_1/amd", "origin_choice": 2, "cell": {"a": 6.79, "c": 5.956}, "sites": [["Lu", "4a", 0, 0.75, 0.125], ["P", "4b", 0, 0.25, 0.375], ["O", "16h", 0, 0.0723, 0.2163]]}}, "values": {"volume_Å3_per_atom": 12.12, "density_g_per_cm3": 6.16, "formation_energy_eV_per_atom": -2.793, "band_gap_eV": 5.77, "least_direct_gap_eV": 5.77, "magnetic_order": "none"}, "measured": ["Measured at 298 K: a = 6.790 Å and c = 5.956 Å (Patwe et al., American Mineralogist, 2009; COD 9013507). The relaxed volume is 5.9% larger. In the measured cell, the relaxed fractional coordinates put every atom within 0.04 Å of its measured place."], "notes_on_the_results": {"notes": ["Relaxed LuPO₄: space group I4_1/amd, 12 atoms in the primitive cell, 12.12 Å³ per atom, 6.16 g/cm³", "Neighbours: Lu has 8 O (4 at 2.32 and 4 at 2.36 Å) [distorted LuO₈ triangular dodecahedron]. P has 4 O at 1.56 Å. O has 1 P at 1.56 Å and 2 Lu at 2.32 and 2.36 Å. The shortest Lu–Lu distance is 3.79 Å.", "Formation energy: −2.793 eV per atom, from hcp Lu (space group P6_3/mmc), black P (space group Cmce; measured enthalpies usually start from red P or else from white P, which lies higher) and O₂ molecules.", "Magnetism: no moments survive from a start with parallel spins.", "Band gap (revPBE): 5.77 eV, direct, at Γ."]}, "run_times": {"this_calculation": ["revPBE single point, 2 runs (12 atoms): 4 s (4×4×4 k-mesh, spin-polarised) and 5 s (256 k-points) on 4 vCPUs (AMD EPYC).", "revPBE relaxation (12 atoms, 4×4×4 k-mesh, 7 steps): 6 s on 4 vCPUs (AMD EPYC).", "revPBE single point with band energies, 3 runs (12 atoms, 4×4×4 k-mesh): from 6 s (bands at 60 k-points) to 6 s (bands at 10 k-points) on 4 vCPUs, summing to 18 s.", "Together these used 2.2 vCPU-minutes."]}}